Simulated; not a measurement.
{"formula": "La3Pt8Al", "space_group": "R3m", "property": "Bader charges", "method": {"name": "r²SCAN, with Bader's analysis of the density", "program": "our DFT code", "known_error": "In our tests on over 100 crystals, our DFT code's and VASP's mean charges of an element differed by 0.01 e in the median, and by about 0.3 e at most, in perchlorates, where our DFT code's match a calculation with all the electrons."}, "notes": ["Sites are numbered by element in the order of the structure's list, and are given only where an element's atoms differ by 0.05 e or more.", "A Bader charge is not an oxidation state: in a salt it's usually smaller, and in an alloy it also counts how the atoms share the space.", "Our own script averages the atoms' charges, and gives any maximum of the density on a bond between two like atoms of a non-metal or metalloid to those atoms.", "Electrons between the atoms, as in an electride, count as an atom's unless the density has a maximum there.", "The values leave out spin–orbit coupling."], "values": {"mean_charges_e": {"La": 1.6, "Pt": -0.75, "Al": 1.19}, "charges_of_unlike_sites_e": {"Pt1": -0.62, "Pt2": -0.68, "Pt3": -0.93, "Pt4": -0.64}, "mean_basin_volumes_Å3": {"La": 19.7, "Pt": 20.4, "Al": 13.7}}, "structure": {"cell": {"a": 5.517, "c": 26.848}, "sites": [["La", "3a", 0, 0, 0], ["La", "3a", 0, 0, 0.1314], ["La", "3a", 0, 0, 0.5239], ["Pt", "3a", 0, 0, 0.3189], ["Pt", "3a", 0, 0, 0.8205], ["Pt", "9b", 0.1643, 0.8357, 0.4043], ["Pt", "9b", 0.1682, 0.8318, 0.9033], ["Al", "3a", 0, 0, 0.6644]], "relaxed_in": "r²SCAN", "starting_structure": "a calculated one from the Alexandria database"}, "ground_state": {"method": "r²SCAN", "program": "our DFT code", "energy_above_hull_meV_per_atom": 111, "magnetic_order": "none"}, "run_times": {"this_property": ["Our DFT code, r²SCAN single point with Bader charges (12 atoms, 392 k-points): 70 s on 4 vCPUs (Intel Xeon)."]}}